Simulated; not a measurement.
{"formula": "Cu3I4", "space_group": "P-43m", "property": "relaxed structure and formation energy", "method": {"name": "r²SCAN+rVV10", "program": "dft"}, "notes": ["A learned potential took the relaxation's first steps, and DFT finished it. No distortion of lower symmetry was looked for, except any that an order of spins or orbitals brings, so the crystal may be unstable against one.", "The values with spin–orbit coupling rest on a further run, with no atom moved. All the others leave it out.", "The hull is built from a list of measured and predicted phases of these elements, in the same method. Most of those were relaxed by a learned potential and then loosely by DFT, which in a few left the potential's cell as it was.", "In our tests the cohesive energies of 22 transition metals missed by 0.4 eV per atom on average, and a compound carries its elements' errors in proportion.", "The states at the Fermi level are averaged over about 0.1 eV.", "The formation energy is relative to fcc Cu and solid I₂.", "Our list of phases has no other structure of this formula, so none was compared.", "r²SCAN binds monovalent Cu in halides too weakly against divalent Cu and the metal, by 0.3 to 0.5 eV for each Cu atom in our tests against measurement. So it makes the real CuCl, CuBr and CuI unstable, and halides with less Cu too stable."], "caution": "Some of these results are doubtful; see the notes after them.", "structure": {"cell": {"a": 5.883}, "sites": [["Cu", "3c", 0, 0.5, 0.5], ["I", "4e", 0.2438, 0.2438, 0.2438]], "relaxed_in": "r²SCAN+rVV10", "before_relaxation": {"source": "a calculated one from the Open Quantum Materials Database", "space_group": "P-43m", "cell": {"a": 5.98}, "sites": [["Cu", "3c", 0, 0.5, 0.5], ["I", "4e", 0.2462, 0.2462, 0.2462]]}}, "values": {"formation_energy_eV_per_atom": -0.218, "energy_above_hull_meV_per_atom": 0, "cohesive_energy_eV_per_atom": 2.82, "band_gap_eV": 0.0, "states_at_fermi_level_per_eV_per_atom": 0.64, "unenhanced_sommerfeld_coefficient_mJ_per_K2_per_mol_of_atoms": 1.5, "density_g_per_cm3": 5.69, "volume_Å3_per_atom": 29.09, "magnetic_order": "none", "formation_energy_with_spin_orbit_eV_per_atom": -0.21, "band_gap_with_spin_orbit_eV": 0.0, "states_at_fermi_level_with_spin_orbit_per_eV_per_atom": 0.57, "dimensions_of_bonding": 3, "is_polar": false, "nearest_neighbours_Å": {"Cu–I": 2.57}, "neighbours": {"Cu": "4 I at 2.57 Å [CuI₄ tetrahedron]", "I": "3 Cu at 2.57 Å"}, "lowest_mixture_of_other_formulas": [{"formula": "Cu5I7", "space_group": "C2", "share_of_atoms": 0.571, "formation_energy_eV_per_atom": -0.211, "structure_is_from": "OQMD"}, {"formula": "Cu4I5", "space_group": "I-4", "share_of_atoms": 0.429, "formation_energy_eV_per_atom": -0.215, "structure_is_from": "OQMD"}], "energy_above_that_mixture_meV_per_atom": -5}, "notes_on_the_results": {"notes": ["Through its 4 I, Cu shares corners with 8 Cu (Cu–I–Cu 108°).", "The relaxed crystal is itself among the listed phases, one from OQMD.", "No lower state came from starting with parallel or opposed spins.", "By the formula's charges, there are holes on its Cu or its anions, which r²SCAN+rVV10 may spread too far. So the real crystal may have moments or a gap, as most other salts with such holes do in our calculations."], "on_the_method": {"known_error": "On compounds with a large volume per atom in our tests, it missed measured formation enthalpies by 0.06 eV per atom and volumes by 1.7% on average. Its competing phases and elements may have used any of our builds. Put on one zero, their energies agreed within 0.13 meV per atom in nine of ten, but about one magnetic run in fifty ended in another state."}}, "run_times": {"relaxation_and_ground_state": ["The learned potential PET-MAD, first guess at the structure, which DFT may not use (7 atoms): 18 s on 4 vCPUs (AMD EPYC).", "r²SCAN+rVV10 single point, 11 runs: from 4 s (7 atoms, 5×5×5 k-mesh, light settings) to 19 s (14 atoms, 4×4×4 k-mesh, spin-polarised, light settings) on 4 vCPUs (AMD EPYC), summing to 97 s.", "r²SCAN+rVV10 single point, 2 runs (14 atoms, 64 k-points, spin-polarised, light settings): 7 to 11 s each on 16 vCPUs.", "r²SCAN+rVV10 relaxation (7 atoms, 256 k-points, 5 steps): 8 s on 4 vCPUs (AMD EPYC).", "r²SCAN+rVV10 single point with band energies (7 atoms, 256 k-points, bands at 72 k-points): 13 s on 4 vCPUs (AMD EPYC).", "r²SCAN+rVV10 single point with density of states (7 atoms, 5×5×5 k-mesh, 10×10×10 k-mesh for the density of states): 9 s on 4 vCPUs (AMD EPYC).", "r²SCAN+rVV10+SOC single point with density of states (7 atoms, 5×5×5 k-mesh, 10×10×10 k-mesh for the density of states): 21 s on 16 vCPUs (Intel Xeon).", "Together these used 20 vCPU-minutes."]}}